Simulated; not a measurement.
{"conductor": "NiSi2 (fluorite)", "grain_boundary": "asymmetric 22.6° boundary (13 -11 3)/(7 13 -9) (Σ13)", "series": ["Asymmetric high-angle grain boundaries in NiSi2 (fluorite)", "The asymmetric 22.6° boundary (13 -11 3)/(7 13 -9) (Σ13) in cubic conductors"], "method_of_the_energies": "Plane-wave PAW DFT in our DFT code, at 0 K, without vibrations or spin–orbit coupling. The periodic cell has 309 atoms, and two boundaries about 16 Å apart, which an inversion makes alike. r²SCAN relaxed its atoms (to 0.015 eV/Å, on a coarser mesh, and without the program's test for saddles) and its third vector. The energies are single points on a mesh of 18 k-points in the whole zone, in a single layer along the normal, with a Gaussian smearing of 0.15 eV extrapolated to none, and with the search for lower electronic states on. Those in PBEsol and RPBE are on r²SCAN's structures, scaled evenly to each method's own bulk volume. The plane waves fade out smoothly around 480 eV in r²SCAN, 450 eV in PBEsol and 450 eV in RPBE. The boundary's energy is the excess over the perfect crystal, on the same k-points in the plane, so that much of their error cancels.", "method_of_the_resistance": "Landauer transmission at zero bias between two semi-infinite perfect crystals, from plane-wave PAW DFT in our DFT code, in r²SCAN, PBEsol and LAK (the meta-GGA of Lebeda, Aschebrock and Kümmel), all on one structure. The junction's potential comes from a slab of 443 atoms, with about 15 Å or more of each crystal, k-points that span 38 Å or more, a Gaussian smearing of 0.1 eV and no search for lower electronic states. Each crystal's potential comes from a bulk run of its own. The plane waves fade out smoothly around 480 eV in r²SCAN, 360 eV in PBEsol and 570 eV in LAK. The conductance per area, G, is averaged over the electrons' energies at 300 K, with the atoms at rest, and is summed over 42 inequivalent k-points in r²SCAN, on a fixed mesh of 10×8. With G₁ and G₂ the perfect crystals' ballistic conductances, the specific resistance is 1/G − (1/G₁ + 1/G₂)/2, a formula that takes the arriving electrons' directions to be randomised. 1 fΩ m² is 10⁻¹⁵ Ω m². The junction is one boundary of the periodic cell, cut midway to the next on each side, and not relaxed again. The program's second, refined self-consistent run was left out.", "structure_found_by": "Learned potentials only proposed the structures. 4 independent searches, and one more from their best, made 8,911 trials on the learned PET-MAD-XS, many with annealing, that varied the grains' slide and the boundary's number of atoms, and exchanged unlike atoms, at the crystal's own composition. The learned PET-MAD ranked the best, and another learned potential annealed the lowest again. r²SCAN relaxed 30 candidates, and this is the lowest that ended soundly, as the relaxation's mesh ranked them. No larger repeat was tried, and the search kept the boundary to a layer about 10 Å thick.", "tests": "These tests began from our usual meshes, which have a single layer of k-points along the normal. We tested one randomly drawn high-angle boundary in each of nine conductors, in r²SCAN. Grains about 1.7 times as thick changed the energy by at most 3%. Outside MoSi2, they changed the resistance by 4% in Cu and by under 2% in the rest. In six, 18 Å of each crystal in place of 11, and a finer sum over k-points, each changed the resistance by under 1%. MoSi2's changed by 7% with a longer slab and by 2% with a finer sum. Searches twice as long, from other seeds, changed the energy by at most 1.9% for eight boundaries in elemental metals and eight in compounds, but two of their resistances by 5 and 9%. For one boundary each in CoAl, RhAl, IrAl, NiSi and NiSi2, 22 Å of each crystal in place of 15 changed the resistance by at most 0.4%, though a crystal's potential had strayed by up to 0.5 eV. On 15 ordered grain boundaries in 11 conductors, 25 Å of each crystal in the slab changed the resistance by at most 0.5%. As a second code, SIESTA with TBtrans repeated 21 of our smaller general boundaries and faults in PBEsol, on the same structures and by the same formula. Of those, 9 had guests, and all were drawn at random. Our DFT code's whole resistance differed from SIESTA's by a median 0.9%, and by at most 19%.", "lab_check": "We found no usable measurement of the resistance of a boundary or fault in such a compound. On elemental metals' clean boundaries this method missed its lab check, as in earlier studies, since real polycrystals resisted up to several times as much. These energies haven't been compared with measurements.", "geometry": {"chosen": "At random, from the boundaries with unlike planes on the two sides that fit a small periodic cell, are turned by over 15° and lie over 10° from a symmetric one, leaving out those near Σ3 to Σ11. It stands for a general boundary, but isn't a draw from a real film's.", "lower grain": {"plane": "(13 -11 3)", "along_x": "[-1 -2 -3]"}, "upper grain": {"plane": "(7 13 -9)", "along_x": "[-2 -1 -3]"}, "disorientation_deg": 22.6, "that_smallest_equivalent_rotation's_axis_from_the_boundary's_normal_deg": 41, "sigma": 13, "largest_strain_of_either_grain_in_the_plane_percent": 0.0, "r²SCAN_lattice_constants_A": [5.386, 5.386, 5.386]}, "energy_J_m2": {"r²SCAN": 1.0, "PBEsol": 0.97, "RPBE": 0.85}, "resistance": {"r²SCAN": {"specific_resistance_fOhm_m2": 2.84, "conductance_per_fOhm_m2": 0.2157, "perfect_crystal's_ballistic_conductance_per_fOhm_m2": {"lower grain": 0.55, "upper grain": 0.561}, "percent_of_channels_reflected": {"lower grain": 60.8, "upper grain": 61.5}, "percent_that_must_reflect_for_want_of_a_channel_at_the_same_wavevector_of_this_cell": {"lower grain": 4.0, "upper grain": 5.0}, "change_in_the_resistance_on_every_other_k_point_percent": -0.7}, "PBEsol": {"specific_resistance_fOhm_m2": 2.39, "conductance_per_fOhm_m2": 0.2469, "perfect_crystal's_ballistic_conductance_per_fOhm_m2": {"lower grain": 0.59, "upper grain": 0.613}, "percent_of_channels_reflected": {"lower grain": 58.1, "upper grain": 59.7}, "percent_that_must_reflect_for_want_of_a_channel_at_the_same_wavevector_of_this_cell": {"lower grain": 3.0, "upper grain": 7.0}, "change_in_the_resistance_on_every_other_k_point_percent": -0.6}, "LAK": {"specific_resistance_fOhm_m2": 3.17, "conductance_per_fOhm_m2": 0.1981, "perfect_crystal's_ballistic_conductance_per_fOhm_m2": {"lower grain": 0.529, "upper grain": 0.54}, "percent_of_channels_reflected": {"lower grain": 62.5, "upper grain": 63.3}, "percent_that_must_reflect_for_want_of_a_channel_at_the_same_wavevector_of_this_cell": {"lower grain": 4.0, "upper grain": 6.0}, "change_in_the_resistance_on_every_other_k_point_percent": -0.1}}, "its_range_across_methods_as_percent_of_their_mean": 28.2, "resistivity_that_one_such_boundary_across_a_line_every_10_nm_would_add_uOhm_cm": {"r²SCAN": 28.4, "PBEsol": 23.9, "LAK": 31.7}, "resistance_over_that_of_a_wall_that_scatters_every_electron_at_random": {"r²SCAN": 1.6, "PBEsol": 1.4, "LAK": 1.7}, "copper_by_the_same_methods": {"of": "the same boundary", "specific_resistance_fOhm_m2": {"r²SCAN": 0.182, "PBEsol": 0.183, "LAK": 0.185}, "this_one's_over_that": {"r²SCAN": 16, "PBEsol": 13, "LAK": 17}}, "another_form_of_this_boundary": {"about": "In r²SCAN, the highest form on which one of the searches ended, as the relaxation's mesh ranked them.", "energy_J_m2": 1.04, "specific_resistance_fOhm_m2": 3.02}, "the_boundary": {"about": "In r²SCAN, against the perfect crystal with as many atoms. An atom is disturbed if its dozen or so nearest neighbours lie, as a root mean square, over 0.23 Å from their places on either side, where one of the wrong element counts as missing.", "repeat's_area_A2": 125.4, "excess_volume_A3_per_A2": 0.36, "disturbed_atoms_per_nm2": 59.0, "thickness_of_their_layer_A": 11.3, "change_in_pairs_within_2.51_A_per_nm2": {"Si–Si": 9.6, "Si–Ni": -13.6, "Ni–Ni": 0.0}, "shortest_distances_A": {"Si–Si": {"here": 2.3, "in_the_bulk": 2.69}, "Si–Ni": {"here": 2.21, "in_the_bulk": 2.33}, "Ni–Ni": {"here": 2.63, "in_the_bulk": 3.81}}, "roomiest_hole's_distance_to_its_atoms_A": {"here": 2.42, "in_the_bulk": 2.33}}, "structure": {"repeat_in_the_plane_A": [[10.0765, 0.0, 0.0], [-2.1592, 12.4456, 0.0]], "lower_crystal": {"fills_the_heights_below_A": 0.0, "vectors_A": [[-10.0765, 0.0, 0.0], [2.1592, -12.4456, 0.0], [-2.1592, 3.1218, 0.3115]], "atoms_A": [["Ni", 2.159, 1.54, -0.467], ["Si", 0.0, 2.331, -0.078], ["Si", -4.318, 3.913, 0.701]]}, "atoms_between_A": [["Si", 7.912, 10.13, 0.066], ["Ni", 7.909, 7.798, 0.151], ["Si", 7.947, 5.463, 0.268], ["Si", 7.934, 0.792, 0.362], ["Ni", 5.743, 10.907, 0.417], ["Si", 5.758, 8.578, 0.569], ["Si", 5.791, 3.915, 0.732], ["Ni", 5.794, 1.585, 0.762], ["Si", 3.592, 11.701, 0.842], ["Ni", 3.61, 4.709, 1.039], ["Si", 3.59, 7.04, 1.048], ["Si", 3.644, 2.376, 1.178], ["Si", 1.411, 10.154, 1.332], ["Ni", 1.393, 7.827, 1.349], ["Si", 1.447, 5.498, 1.45], ["Si", 1.463, 0.808, 1.678], ["Ni", -0.753, 10.918, 1.731], ["Si", -0.771, 8.599, 1.827], ["Si", 9.366, 3.901, 1.936], ["Ni", 9.349, 1.558, 2.023], ["Si", 7.158, 11.681, 2.131], ["Si", 7.192, 7.065, 2.257], ["Ni", 7.259, 4.74, 2.352], ["Si", 7.207, 2.414, 2.44], ["Si", 5.023, 10.191, 2.554], ["Ni", 5.066, 7.875, 2.662], ["Si", 5.09, 5.552, 2.679], ["Si", 5.083, 0.871, 2.878], ["Ni", 2.871, 11.001, 2.922], ["Si", 2.903, 8.67, 2.956], ["Si", 2.894, 3.979, 3.138], ["Ni", 2.955, 1.656, 3.282], ["Si", 0.714, 11.777, 3.35], ["Si", 0.622, 7.08, 3.431], ["Ni", 0.708, 4.768, 3.518], ["Si", 0.784, 2.451, 3.588], ["Si", -1.497, 10.236, 3.85], ["Ni", 8.532, 7.876, 3.938], ["Si", 8.633, 5.538, 4.084], ["Si", 8.659, 0.876, 4.155], ["Ni", 6.412, 10.947, 4.238], ["Si", 6.365, 8.598, 4.493], ["Ni", 6.493, 1.698, 4.52], ["Si", 6.545, 4.057, 4.53], ["Si", 4.281, 11.771, 4.624], ["Ni", 4.373, 4.789, 4.638], ["Si", 4.325, 7.14, 4.848], ["Ni", 2.103, 7.914, 4.868], ["Si", 4.342, 2.512, 4.978], ["Si", 2.105, 10.212, 5.029], ["Si", 2.247, 5.658, 5.045], ["Ni", -0.056, 11.13, 5.391], ["Si", 0.031, 8.791, 5.41], ["Si", 2.262, 1.013, 5.508], ["Ni", 0.155, 1.76, 5.598], ["Si", 0.126, 4.073, 5.7], ["Si", 7.817, 11.912, 5.87], ["Si", 8.07, 2.473, 6.096], ["Si", 7.833, 7.156, 6.107], ["Ni", 8.021, 4.806, 6.251], ["Si", 5.575, 10.19, 6.378], ["Si", 5.716, 0.864, 6.536], ["Ni", 3.462, 11.008, 6.626], ["Ni", 5.625, 7.835, 6.756], ["Si", 3.79, 4.286, 6.775], ["Si", 1.58, 7.444, 7.052], ["Si", 1.381, 11.887, 7.099], ["Ni", 1.681, 5.042, 7.099], ["Ni", 3.701, 1.892, 7.2], ["Si", 5.987, 5.435, 7.229], ["Ni", -0.707, 8.208, 7.439], ["Si", -0.927, 10.503, 7.461], ["Si", 3.498, 8.834, 7.466], ["Si", 1.194, 2.627, 7.56], ["Si", -0.361, 5.981, 7.592], ["Ni", 6.869, 11.248, 7.929], ["Si", 8.107, 1.008, 7.949], ["Si", 7.228, 8.9, 8.132], ["Si", 5.125, 3.392, 8.555], ["Si", 4.521, 11.503, 8.662], ["Ni", 5.87, 1.282, 8.757], ["Si", 8.571, 4.365, 8.759], ["Ni", 2.836, 3.517, 9.072], ["Ni", 9.549, 2.311, 9.135], ["Si", 5.66, 7.062, 9.147], ["Si", 2.117, 5.792, 9.163], ["Si", 0.338, 11.463, 9.295], ["Si", 0.288, 0.131, 9.335], ["Si", 3.614, 1.199, 9.495], ["Ni", 6.492, 4.851, 9.617], ["Si", -0.675, 8.123, 9.682], ["Si", 2.938, 9.302, 9.823], ["Si", 7.322, 2.579, 9.876], ["Ni", -0.063, 5.894, 10.019], ["Si", 6.582, 10.66, 10.174], ["Si", 0.785, 3.762, 10.214], ["Ni", 3.626, 7.086, 10.281], ["Si", 4.295, 4.921, 10.4], ["Ni", 7.175, 8.431, 10.43], ["Ni", 0.783, 9.644, 10.72], ["Si", 7.885, 6.238, 10.748], ["Si", 5.752, 0.578, 10.897], ["Ni", 4.357, 10.816, 10.965], ["Si", 1.445, 7.435, 10.978], ["Si", 5.028, 8.601, 11.277], ["Si", 9.43, 1.749, 11.308], ["Si", 2.871, 2.96, 11.427], ["Ni", 7.871, 12.0, 11.551], ["Si", -1.38, 9.851, 11.572], ["Ni", 3.66, 0.857, 11.82], ["Si", 6.474, 4.221, 11.837], ["Si", 2.164, 11.058, 11.87], ["Ni", 7.222, 2.016, 12.104], ["Si", -0.015, 5.363, 12.201], ["Si", 5.735, 12.217, 12.237], ["Si", 3.612, 6.596, 12.465], ["Ni", 0.764, 3.184, 12.481], ["Si", 1.492, 0.928, 12.598], ["Si", 7.204, 7.849, 12.678], ["Ni", 4.299, 4.381, 12.683], ["Si", 5.071, 2.209, 12.943], ["Si", 0.736, 9.066, 12.964], ["Ni", 7.893, 5.628, 13.028], ["Si", 4.323, 10.246, 13.25], ["Si", 8.662, 3.418, 13.251], ["Ni", 1.435, 6.84, 13.281], ["Si", 2.174, 4.625, 13.565], ["Ni", 5.055, 8.051, 13.577], ["Si", 7.948, 11.416, 13.711], ["Si", 5.739, 5.828, 13.835], ["Ni", -1.418, 9.205, 13.88], ["Si", 3.619, 0.191, 13.99], ["Si", -0.711, 7.024, 14.147], ["Ni", 2.197, 10.436, 14.177], ["Si", 7.21, 1.398, 14.326], ["Si", 2.898, 8.235, 14.431], ["Ni", 5.745, 11.632, 14.506], ["Si", 0.758, 2.567, 14.664], ["Si", 6.497, 9.437, 14.729], ["Ni", 1.479, 0.377, 14.907], ["Si", 4.322, 3.794, 14.932], ["Si", 0.034, 10.617, 15.035], ["Ni", 5.063, 1.602, 15.196], ["Si", 7.925, 5.02, 15.255], ["Si", 3.607, 11.84, 15.368], ["Ni", 8.654, 2.816, 15.503], ["Si", 1.458, 6.224, 15.539], ["Si", 9.368, 0.598, 15.668], ["Ni", 2.175, 4.016, 15.822], ["Si", 5.062, 7.431, 15.823], ["Si", 2.913, 1.807, 16.044], ["Ni", 5.761, 5.216, 16.098], ["Si", -1.416, 8.624, 16.132], ["Si", 6.494, 3.011, 16.367], ["Ni", -0.697, 6.422, 16.4]], "upper_crystal": {"fills_the_heights_above_A": 16.439, "vectors_A": [[-10.0765, 0.0, 0.0], [2.1592, -12.4456, 0.0], [3.5988, 1.2071, 0.3115]], "atoms_A": [["Ni", -0.697, 6.422, 16.4], ["Si", -2.856, 6.63, 17.257], ["Si", -7.175, 7.047, 18.97]]}}, "notes_on_the_results": {"doubts": ["In r²SCAN another form, within 0.03 J/m² of this one, resists 7% more."]}, "run_times": ["r²SCAN relaxation of the bulk, in our DFT code (3 atoms): 10 s on 16 vCPUs (AMD EPYC).", "search for the boundary's low forms, on the learned potentials PET-MAD-XS and PET-MAD, 5 runs: 7,279 to 7,345 s each on 32 vCPUs (AMD EPYC, Intel Xeon).", "anneals by molecular dynamics, and relaxations with a learned potential, and not DFT, 3 runs (297 to 312 atoms): 516 to 722 s each on one shared H100.", "r²SCAN relaxation of a form of the boundary, in our DFT code, 30 runs (285 to 315 atoms): 12 to 36 s each on one H100.", "r²SCAN single points of the grains' perfect crystals, in our DFT code, 2 runs (3 atoms): 7 to 17 s each on one H100.", "r²SCAN single point of the bicrystal, in our DFT code, 2 runs (297 to 309 atoms): 66 to 67 s each on one H100.", "PBEsol relaxation of the bulk, in our DFT code (3 atoms): 11 s on one H200.", "PBEsol single point of the bicrystal, in our DFT code (309 atoms): 42 s on one H100.", "PBEsol single points of the grains' perfect crystals, in our DFT code (3 atoms): 12 s on one H100.", "RPBE relaxation of the bulk, in our DFT code (3 atoms): 7 s on one H200.", "RPBE single point of the bicrystal, in our DFT code (309 atoms): 64 s on one H100.", "RPBE single points of the grains' perfect crystals, in our DFT code (3 atoms): 16 s on one H100.", "r²SCAN transmission in our DFT code, 2 runs (437 to 443 atoms): 235 to 258 s each on one H100.", "PBEsol transmission in our DFT code (443 atoms): 158 s on one H100.", "LAK transmission in our DFT code (443 atoms): 553 s on one H100."]}